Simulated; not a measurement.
{"material": "amorphous Nb₅₀La₂₇Al₂₃ oxide", "nominal_atomic_percent": {"Al": 7.67, "La": 9.0, "Nb": 16.67, "O": 66.67}, "how_its_cells_were_made": "The learned potential PET-MAD-S 1.6 cooled 6 melts of about 101 atoms (starting temperature 3600 to 4200 K) at 80 to 92 K/ps, with its pressure corrected to DFT's, to 45% of their starting temperature, and then to 300 K in a few ps. VASP, in r²SCAN+rVV10 without spin, then relaxed each glass's atoms and volume at 0 K. Springs kept the hot anions from pairing. So fast a quench leaves more disorder than a real glass has, and the composition may really crystallise or unmix.", "cell": "Number 5 of 6. One cell's values scatter about the glass's.", "atoms_in_the_cell": {"Al": 8, "La": 9, "Nb": 17, "O": 68}, "structure": {"method": "A learned potential's quench, last relaxed in r²SCAN+rVV10 by our DFT code.", "cubic_cell_side_angstrom": 11.132, "positions_angstrom": {"Al": [[0.53, 2.11, 9.05], [3.36, 2.02, 7.85], [4.88, 9.77, 3.88], [4.59, 6.2, 9.9], [9.49, 1.24, 7.15], [6.17, 0.23, 1.44], [0.13, 7.33, 3.71], [3.39, 10.26, 6.15]], "La": [[6.49, 5.54, 3.78], [4.54, 10.14, 9.97], [1.42, 1.97, 5.41], [2.72, 7.74, 1.18], [5.12, 1.76, 4.61], [10.2, 10.3, 2.6], [1.21, 8.05, 8.35], [9.23, 10.23, 9.51], [8.33, 6.71, 7.24]], "Nb": [[2.78, 0.26, 2.57], [9.46, 3.73, 4.86], [4.99, 2.73, 10.18], [3.43, 7.27, 4.3], [7.48, 9.04, 4.93], [0.53, 2.48, 2.26], [10.13, 7.09, 0.31], [10.89, 9.78, 6.12], [8.04, 2.75, 2.23], [6.79, 7.94, 0.37], [7.56, 4.79, 10.15], [6.99, 3.46, 7.23], [1.8, 4.53, 11.06], [0.94, 5.36, 6.16], [4.33, 5.12, 6.91], [6.45, 10.77, 7.31], [1.39, 10.75, 0.02]], "O": [[10.8, 5.99, 4.82], [6.75, 3.01, 9.17], [4.27, 6.19, 3.06], [2.12, 6.88, 5.87], [9.09, 5.61, 0.06], [6.23, 5.26, 7.66], [4.27, 3.51, 8.16], [6.43, 8.98, 3.4], [5.63, 3.74, 5.81], [1.79, 6.99, 3.25], [0.71, 6.27, 0.29], [4.55, 10.16, 7.56], [9.05, 9.98, 4.7], [0.18, 3.42, 3.84], [4.2, 8.78, 5.33], [7.71, 3.53, 0.51], [8.6, 2.61, 6.55], [8.42, 11.01, 7.27], [4.98, 0.13, 2.75], [3.21, 10.79, 4.37], [1.4, 9.94, 1.96], [10.93, 3.72, 6.21], [1.52, 4.07, 1.67], [5.6, 1.48, 0.28], [0.21, 8.96, 4.41], [6.38, 3.14, 3.01], [6.26, 1.55, 7.04], [7.89, 7.23, 4.89], [4.19, 1.28, 9.21], [0.69, 0.82, 3.37], [10.35, 7.9, 9.77], [1.44, 0.76, 9.75], [10.66, 10.56, 0.23], [8.06, 4.78, 5.78], [8.73, 4.45, 3.15], [8.59, 8.55, 0.38], [1.66, 2.37, 7.76], [7.73, 0.83, 1.99], [4.91, 7.77, 10.68], [0.61, 3.57, 10.05], [3.39, 10.79, 0.78], [1.72, 9.74, 6.5], [10.07, 1.49, 8.76], [3.05, 5.95, 10.7], [5.54, 4.78, 10.41], [8.9, 2.15, 4.07], [4.8, 6.25, 5.49], [10.99, 9.97, 8.12], [6.19, 9.79, 0.65], [3.8, 8.71, 2.9], [10.41, 7.73, 2.18], [7.18, 6.75, 9.89], [6.72, 10.38, 9.13], [8.51, 4.62, 8.56], [1.66, 1.32, 1.13], [6.76, 6.72, 1.65], [0.47, 5.88, 7.82], [10.11, 8.17, 6.69], [10.7, 0.61, 6.03], [3.34, 3.34, 10.85], [2.11, 9.14, 10.31], [2.66, 4.32, 6.07], [2.99, 2.02, 3.3], [3.5, 1.09, 6.36], [3.92, 6.37, 8.26], [7.07, 8.85, 6.83], [6.01, 10.67, 5.24], [10.02, 2.3, 1.54]]}}, "density": {"method": "The volume that VASP's r²SCAN+rVV10 gave after the learned potential's quench.", "known_error": "It was 4% from the measured density (root mean square) in 45 oxide glasses and dense films.", "g_per_cm3": 4.98}, "thermal_conductivity": {"method": "Calculated by the harmonic theory of Allen and Feldman, in r²SCAN+rVV10 without spin, by our plane-wave PAW DFT code. That relaxed the cell's atoms again at its volume, to 0.003 eV/Å, and found its force constants by perturbation theory, at 500 eV and Γ. They were interpolated to 4×4×4 wavevectors, with the long-ranged forces of the Born charges. A mode's diffusivity sums its couplings to the others by the heat flux, and we gave that sum's delta function a Gaussian's standard deviation of 1.1 meV, which is four spacings of the lower half of the modes. The modes have Bose–Einstein statistics, and the structure is frozen at every temperature. Anharmonicity, the long free paths of sound waves, any electrons' heat and a film's interfaces are left out.", "known_error": "It usually reads low, and it failed its check on films. For about 55 bulk oxide glasses at room temperature, it gave a median 0.8 of the measured value, and 0.65 to 1.1 for eight in ten. About a quarter of those were measured as diffusivities, which we multiplied by our own heat capacities. For 19 oxide and nitride films the median was 0.8 too, but that range was 0.5 to 1.6, and it predicted the changes between one laboratory's films no better than assuming none. In–Zn and In–Ga–Zn oxides read 0.45 to 0.75, and no oxide of Hf or Zr could be checked. Other temperatures are nearly unchecked, and the cold values can be much lower still, as Si₃N₄'s was at 100 K.", "at_300_k_w_per_m_k": 0.821, "along_x_y_and_z_at_300_k_w_per_m_k": [0.854, 0.788, 0.82], "by_temperature_w_per_m_k": {"100 K": 0.407, "150 K": 0.562, "200 K": 0.677, "250 K": 0.76, "300 K": 0.821, "400 K": 0.898, "500 K": 0.943, "600 K": 0.97}}, "dielectric_response": {"method": "Perturbation theory in r²SCAN+rVV10 by our DFT code, on a shifted 2×2×2 mesh, with the ions' part from the harmonic modes at Γ. One soft mode can dominate that part in a cell.", "known_error": "These weren't themselves checked against measurements. In 356 oxide cells both constants were a median 2% above those of a method in VASP, whose static constant erred by about 25% against measured oxides. That one was 1.6 to 1.8 times too high for five of nine films with much La or Zr, and only 0.4 to 0.6 of the four highest measured constants, those of Nb₂O₅, SrTa₂O₆, LaLuO₃ and a bismuth borate.", "electronic_dielectric_constant": 4.24, "static_dielectric_constant": 21.7, "mean_born_charges_e": {"Al": 3.15, "La": 4.34, "Nb": 5.66, "O": -2.36}}, "run_times": ["r²SCAN+rVV10 relaxation, perturbation theory with a field and Allen–Feldman sums in our DFT code (102 atoms): 502 s on 16 vCPUs (AMD EPYC)."]}